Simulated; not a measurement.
{"formula": "KInW2O8", "space_group": "P-3m1", "property": "elastic stiffness", "method": {"name": "r²SCAN, from the stresses under strains of about 1% with the atoms relaxed, at 0 K", "program": "dft", "known_error": "In our tests of r²SCAN on semiconductors and insulators without moments, the bulk modulus was typically 6% from the measured one (167 crystals), and the shear modulus 4%, mostly too high (57)."}, "notes": ["The constants are the independent ones, in Voigt's notation, with x along a and y in the plane of a and b.", "The first three moduli are a polycrystal's, as Hill's means of Reuss's and Voigt's bounds, and they give the sound speeds and the Debye temperature. The hydrostatic bulk modulus is a single crystal's, in the limit of zero pressure. The minimum conductivity is Cahill's estimate of what vibrations alone would carry in the same solid fully disordered, at high temperature, and isn't the crystal's.", "An elastically stable crystal can still have unstable vibrations.", "The values leave out spin–orbit coupling.", "The remaining notes are on the crystal's structure and ground state.", "A real form can lie above another if it is made at high pressure or temperature. DFT can also misrank two forms, as r²SCAN puts rutile above anatase, and hcp Co above bcc.", "In a wide-gap oxide of Ti, V, Nb, Ta, Mo or W, the gap in r²SCAN is typically 0 to 15% below the measured edge of absorption, by our tests."], "caution": "The crystal's structure or ground state is in some doubt; see the notes after the results.", "values": {"bulk_modulus_GPa": 36.8, "shear_modulus_GPa": 18.3, "young_modulus_GPa": 47.1, "poisson_ratio": 0.29, "elastically_stable": true, "elastic_constants_GPa": {"C11": 90.9, "C12": 43.8, "C13": 16.7, "C33": 38.6, "C44": 13.3, "C14": 2.5}, "density_g_per_cm3": 5.05, "hydrostatic_bulk_modulus_GPa": 32.0, "bulk_modulus_bounds_GPa": [32.0, 41.6], "shear_modulus_bounds_GPa": [17.0, 19.6], "universal_anisotropy_index": 1.1, "bulk_over_shear_modulus": 2.01, "young_moduli_along_x_y_z_GPa": [66.7, 66.7, 34.5], "linear_compressibilities_along_x_y_z_per_TPa": [4.72, 4.72, 21.8], "longitudinal_sound_speed_km_per_s": 3.48, "transverse_sound_speed_km_per_s": 1.9, "mean_sound_speed_km_per_s": 2.12, "debye_temperature_K": 242, "minimum_lattice_thermal_conductivity_W_per_m_K": 0.59}, "structure": {"cell": {"a": 5.853, "c": 7.198}, "sites": [["K", "1a", 0, 0, 0], ["In", "1b", 0, 0, 0.5], ["W", "2d", "1/3", "2/3", 0.2409], ["O", "2d", "1/3", "2/3", 0.9996], ["O", "6i", 0.1659, 0.8341, 0.3187]], "relaxed_in": "r²SCAN", "starting_structure": "a measured one from the Crystallography Open Database"}, "ground_state": {"method": "r²SCAN", "program": "dft", "energy_above_hull_meV_per_atom": 34, "magnetic_order": "none"}, "notes_on_the_results": {"notes": ["The remaining notes are on the crystal's structure and ground state.", "The crystal's relaxation began in space group P-3c1 with 24 atoms in the primitive cell, and ended within 0.03 Å of the higher symmetry of space group P-3m1.", "The crystal lies 34 meV per atom above another structure of this formula, one built by analogy in space group C2/c."]}, "run_times": {"this_property": ["r²SCAN relaxation in a fixed cell for the elastic constants, 4 runs (12 atoms, 100 k-points): from 6 s (5 steps) to 24 s (6 steps) on 16 vCPUs, summing to 43 s.", "r²SCAN relaxation in a fixed cell for the elastic constants (12 atoms, 100 k-points, 1 step): 9 s on 4 vCPUs (Intel Xeon).", "Together these used 12 vCPU-minutes."]}}